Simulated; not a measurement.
{"formula": "GaAlS3", "space_group": "Cc", "property": "infrared spectrum", "method": {"name": "r²SCAN, from the harmonic vibrations at Γ and the Born charges", "program": "dft", "known_error": "In our tests of r²SCAN on 200 measured infrared and Raman lines of 41 crystals, half of the frequencies were within 1.6% and nine in ten within 7%, soft ones worst, but no intensity was compared with a measurement."}, "notes": ["By symmetry, the optical modes are 13A′ + 14A″, seen in both Raman and infrared spectra.", "Only a few kinds of bond are examined in naming a mode's motion, so it may also stretch others.", "The lines are at their harmonic, transverse frequencies. Stability away from Γ wasn't calculated. Intensities are areas, averaged over directions and for a mole of the formula as it's written. A relative one has the largest as 100. Brackets give the direction of the field that is absorbed. Only the main shares of the kinetic energy are given.", "The remaining notes are on the crystal's structure and ground state.", "The gap in r²SCAN is typically 20 to 30% too narrow, by our tests."], "caution": "Some of these results are doubtful; see the notes after them.", "structure": {"cell": {"a": 11.277, "b": 6.476, "c": 7.04, "beta": 121.31}, "sites": [["Ga", "4a", 0, 0.0996, 0], ["Al", "4a", 0.1583, 0.4325, 0.4885], ["S", "4a", 0.127, 0.09, 0.3844], ["S", "4a", 0.2933, 0.4208, 0.8701], ["S", "4a", 0.4588, 0.0887, 0.3562]], "relaxed_in": "r²SCAN", "starting_structure": "a calculated one, made by putting other elements into a structure from the Materials Project or the Crystallography Open Database and relaxing it with the learned potential PET-OMat"}, "values": {"infrared_active_lines": 27, "strongest_line_cm-1": 385, "its_intensity_km_per_mol": 338, "total_intensity_km_per_mol": 2028, "highest_polar_longitudinal_frequency_cm-1": 535, "lines": [{"frequency_cm-1": 83, "symmetry": "A′ (⊥ b)", "relative_intensity": 6, "raman_active": true, "kinetic_energy": "S 66%, Ga 25%"}, {"frequency_cm-1": 93, "symmetry": "A″ (∥ b)", "relative_intensity": 0, "raman_active": true, "kinetic_energy": "Ga 50%, S 41%"}, {"frequency_cm-1": 95, "symmetry": "A′ (⊥ b)", "relative_intensity": 11, "raman_active": true, "kinetic_energy": "S 62%, Ga 27%"}, {"frequency_cm-1": 113, "symmetry": "A″ (∥ b)", "relative_intensity": 2, "raman_active": true, "kinetic_energy": "Ga 48%, S 38%"}, {"frequency_cm-1": 119, "symmetry": "A″ (∥ b)", "relative_intensity": 3, "raman_active": true, "kinetic_energy": "S 80%"}, {"frequency_cm-1": 130, "symmetry": "A′ (⊥ b)", "relative_intensity": 1, "raman_active": true, "kinetic_energy": "Ga 41%, S 36%, Al 23%"}, {"frequency_cm-1": 157, "symmetry": "A′ (⊥ b)", "relative_intensity": 4, "raman_active": true, "kinetic_energy": "S 59%, Ga 26%"}, {"frequency_cm-1": 164, "symmetry": "A″ (∥ b)", "relative_intensity": 0, "raman_active": true, "kinetic_energy": "S 70%, Ga 20%"}, {"frequency_cm-1": 175, "symmetry": "A′ (⊥ b)", "relative_intensity": 9, "raman_active": true, "kinetic_energy": "S 58%, Al 24%, Ga 18%"}, {"frequency_cm-1": 185, "symmetry": "A″ (∥ b)", "relative_intensity": 4, "raman_active": true, "kinetic_energy": "S 54%, Al 25%, Ga 21%"}, {"frequency_cm-1": 196, "symmetry": "A″ (∥ b)", "relative_intensity": 3, "raman_active": true, "kinetic_energy": "S 63%, Ga 20%, Al 16%"}, {"frequency_cm-1": 228, "symmetry": "A′ (⊥ b)", "relative_intensity": 5, "raman_active": true, "kinetic_energy": "S 86%"}, {"frequency_cm-1": 290, "symmetry": "A″ (∥ b)", "relative_intensity": 1, "raman_active": true, "kinetic_energy": "S 53%, Ga 35%", "motion": "stretches Ga–S"}, {"frequency_cm-1": 300, "symmetry": "A′ (⊥ b)", "relative_intensity": 31, "raman_active": true, "kinetic_energy": "S 57%, Ga 34%", "motion": "stretches Ga–S"}, {"frequency_cm-1": 319, "symmetry": "A″ (∥ b)", "relative_intensity": 4, "raman_active": true, "kinetic_energy": "S 73%, Ga 19%", "motion": "stretches Ga–S"}, {"frequency_cm-1": 322, "symmetry": "A′ (⊥ b)", "relative_intensity": 77, "raman_active": true, "kinetic_energy": "S 81%, Ga 16%", "motion": "stretches Ga–S"}, {"frequency_cm-1": 344, "symmetry": "A″ (∥ b)", "relative_intensity": 0, "raman_active": true, "kinetic_energy": "S 94%", "motion": "stretches Ga–S"}, {"frequency_cm-1": 356, "symmetry": "A″ (∥ b)", "relative_intensity": 33, "raman_active": true, "kinetic_energy": "S 89%"}, {"frequency_cm-1": 359, "symmetry": "A′ (⊥ b)", "relative_intensity": 6, "raman_active": true, "kinetic_energy": "S 91%", "motion": "stretches Ga–S"}, {"frequency_cm-1": 385, "symmetry": "A′ (⊥ b)", "relative_intensity": 100, "raman_active": true, "kinetic_energy": "S 50%, Al 50%", "motion": "stretches Al–S"}, {"frequency_cm-1": 393, "symmetry": "A″ (∥ b)", "relative_intensity": 84, "raman_active": true, "kinetic_energy": "Al 52%, S 46%", "motion": "stretches Al–S"}, {"frequency_cm-1": 400, "symmetry": "A′ (⊥ b)", "relative_intensity": 12, "raman_active": true, "kinetic_energy": "S 68%, Ga 17%", "motion": "stretches Ga–S"}, {"frequency_cm-1": 401, "symmetry": "A″ (∥ b)", "relative_intensity": 12, "raman_active": true, "kinetic_energy": "S 74%, Ga 22%", "motion": "stretches Ga–S"}, {"frequency_cm-1": 408, "symmetry": "A″ (∥ b)", "relative_intensity": 6, "raman_active": true, "kinetic_energy": "Al 67%, S 32%", "motion": "stretches Al–S"}, {"frequency_cm-1": 412, "symmetry": "A′ (⊥ b)", "relative_intensity": 52, "raman_active": true, "kinetic_energy": "S 50%, Al 43%", "motion": "stretches Al–S"}, {"frequency_cm-1": 491, "symmetry": "A″ (∥ b)", "relative_intensity": 50, "raman_active": true, "kinetic_energy": "Al 57%, S 43%", "motion": "stretches Al–S"}, {"frequency_cm-1": 502, "symmetry": "A′ (⊥ b)", "relative_intensity": 83, "raman_active": true, "kinetic_energy": "Al 64%, S 36%", "motion": "stretches Al–S"}]}, "ground_state": {"method": "r²SCAN", "program": "dft", "energy_above_hull_meV_per_atom": 10, "magnetic_order": "none"}, "notes_on_the_results": {"notes": ["The second strongest line, at 393 cm⁻¹, is 84% as strong as the strongest, so a small error could make them change places.", "The Born charges, as means over directions and each element's atoms, are 2.63 for Ga, 2.62 for Al and −1.75 for S. A line's dipole needn't follow from the mean Born charges, since their principal values run from −2.53 to −0.85 for S.", "The remaining notes are on the crystal's structure and ground state.", "The crystal lies 10 meV per atom above another structure of this formula, one built by analogy with a form of GaCrSe₃, in space group Pnma."]}, "run_times": {"this_property": ["r²SCAN DFPT Γ-point phonons, permittivity and Born charges with their ground state (10 atoms, 72 k-points, further k-points of its own for the field's response): 34 s on 16 vCPUs (AMD EPYC)."]}}